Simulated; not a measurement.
{"material": "amorphous Ge₈₇Si₁₃ oxide", "nominal_atomic_percent": {"Ge": 29.0, "O": 66.67, "Si": 4.33}, "how_its_cells_were_made": "The learned potential PET-MAD-S 1.6 cooled 6 melts of about 100 atoms (starting temperature 3500 to 3900 K) at 77 to 85 K/ps, with its pressure corrected to DFT's, to 45% of their starting temperature, and then to 300 K in a few ps. VASP, in r²SCAN+rVV10 without spin, then relaxed each glass's atoms and volume at 0 K. Springs kept the hot anions from pairing. So fast a quench leaves more disorder than a real glass has, and the composition may really crystallise or unmix.", "cell": "Number 3 of 6. One cell's values scatter about the glass's.", "atoms_in_the_cell": {"Ge": 29, "O": 66, "Si": 4}, "structure": {"method": "A learned potential's quench, last relaxed in r²SCAN+rVV10 by our DFT code.", "cubic_cell_side_angstrom": 11.591, "positions_angstrom": {"Ge": [[10.09, 8.31, 7.42], [11.25, 9.64, 1.92], [4.16, 0.87, 2.03], [5.38, 8.52, 3.37], [3.66, 0.61, 8.67], [10.11, 7.07, 3.09], [0.41, 4.69, 2.47], [6.92, 11.23, 1.06], [8.77, 5.83, 8.95], [5.36, 7.18, 6.06], [2.23, 4.36, 6.24], [7.21, 9.89, 9.86], [11.08, 0.5, 11.31], [4.36, 9.31, 8.21], [3.44, 7.97, 11.0], [5.98, 1.62, 7.34], [8.11, 5.18, 0.37], [3.13, 3.62, 8.99], [10.11, 0.45, 3.73], [7.93, 8.42, 5.08], [2.15, 5.56, 0.83], [3.93, 2.09, 4.89], [8.99, 1.13, 6.33], [0.02, 6.39, 5.59], [4.92, 5.24, 11.09], [2.38, 1.7, 11.24], [8.95, 2.12, 1.22], [0.91, 2.21, 4.76], [7.42, 8.24, 0.95]], "O": [[6.69, 9.39, 4.24], [2.47, 4.81, 7.91], [10.41, 5.39, 2.67], [8.54, 7.36, 3.81], [7.44, 8.4, 10.79], [9.15, 5.43, 10.59], [5.07, 7.09, 4.34], [8.69, 10.58, 9.25], [0.88, 1.28, 0.42], [5.38, 0.91, 8.82], [3.76, 1.93, 0.69], [5.87, 8.05, 1.75], [1.33, 9.26, 2.19], [4.62, 1.97, 3.29], [11.33, 7.5, 4.28], [3.62, 3.76, 5.35], [4.24, 8.26, 6.83], [8.69, 0.44, 4.74], [7.08, 5.49, 8.66], [6.48, 4.7, 0.03], [3.19, 2.17, 7.96], [7.04, 7.59, 6.33], [3.3, 8.78, 9.48], [3.46, 9.22, 0.62], [1.64, 5.79, 5.44], [8.71, 3.82, 1.29], [6.55, 11.09, 10.95], [0.8, 4.39, 0.75], [11.32, 0.97, 4.86], [11.18, 0.14, 9.63], [9.26, 9.05, 6.03], [7.48, 1.22, 1.5], [2.77, 11.39, 2.1], [2.39, 1.28, 4.75], [1.72, 5.93, 2.52], [7.54, 0.91, 7.23], [10.9, 9.58, 8.26], [10.86, 10.54, 0.49], [3.54, 10.78, 7.68], [7.79, 4.77, 6.21], [2.07, 6.9, 11.29], [4.89, 6.98, 10.84], [11.41, 7.22, 7.09], [2.12, 3.18, 10.33], [10.41, 8.13, 1.73], [9.68, 1.55, 11.33], [5.4, 11.22, 1.89], [10.09, 1.63, 2.45], [10.11, 0.29, 7.32], [8.2, 6.69, 1.28], [9.5, 2.78, 6.12], [2.81, 0.37, 10.17], [10.34, 5.17, 5.45], [0.92, 3.19, 6.21], [10.49, 10.41, 3.3], [5.05, 1.23, 5.91], [7.94, 9.86, 1.52], [0.77, 3.25, 3.37], [3.81, 9.26, 3.26], [3.76, 4.88, 0.76], [4.58, 4.32, 9.65], [6.05, 3.31, 7.57], [6.06, 9.53, 8.6], [9.03, 7.5, 8.55], [5.25, 5.59, 6.74], [9.72, 4.72, 7.98]], "Si": [[10.16, 10.96, 8.64], [2.86, 9.76, 2.04], [9.35, 4.35, 6.44], [6.55, 4.8, 7.28]]}}, "density": {"method": "The volume that VASP's r²SCAN+rVV10 gave after the learned potential's quench.", "known_error": "It was 4% from the measured density (root mean square) in 45 oxide glasses and dense films.", "g_per_cm3": 3.49}, "thermal_conductivity": {"method": "Calculated by the harmonic theory of Allen and Feldman, in r²SCAN+rVV10 without spin, by our plane-wave PAW DFT code. That relaxed the cell's atoms again at its volume, to 0.003 eV/Å, and found its force constants by perturbation theory, at 500 eV and Γ. They were interpolated to 4×4×4 wavevectors, with the long-ranged forces of the Born charges. A mode's diffusivity sums its couplings to the others by the heat flux, and we gave that sum's delta function a Gaussian's standard deviation of 1.1 meV, which is four spacings of the lower half of the modes. The modes have Bose–Einstein statistics, and the structure is frozen at every temperature. Anharmonicity, the long free paths of sound waves, any electrons' heat and a film's interfaces are left out.", "known_error": "It usually reads low, and it failed its check on films. For about 55 bulk oxide glasses at room temperature, it gave a median 0.8 of the measured value, and 0.65 to 1.1 for eight in ten. About a quarter of those were measured as diffusivities, which we multiplied by our own heat capacities. For 19 oxide and nitride films the median was 0.8 too, but that range was 0.5 to 1.6, and it predicted the changes between one laboratory's films no better than assuming none. In–Zn and In–Ga–Zn oxides read 0.45 to 0.75, and no oxide of Hf or Zr could be checked. Other temperatures are nearly unchecked, and the cold values can be much lower still, as Si₃N₄'s was at 100 K.", "at_300_k_w_per_m_k": 0.575, "along_x_y_and_z_at_300_k_w_per_m_k": [0.522, 0.605, 0.598], "by_temperature_w_per_m_k": {"100 K": 0.375, "150 K": 0.465, "200 K": 0.517, "250 K": 0.551, "300 K": 0.575, "400 K": 0.608, "500 K": 0.628, "600 K": 0.64}}, "dielectric_response": {"method": "Perturbation theory in r²SCAN+rVV10 by our DFT code, on a shifted 2×2×2 mesh, with the ions' part from the harmonic modes at Γ. One soft mode can dominate that part in a cell.", "known_error": "These weren't themselves checked against measurements. In 356 oxide cells both constants were a median 2% above those of a method in VASP, whose static constant erred by about 25% against measured oxides. That one was 1.6 to 1.8 times too high for five of nine films with much La or Zr, and only 0.4 to 0.6 of the four highest measured constants, those of Nb₂O₅, SrTa₂O₆, LaLuO₃ and a bismuth borate.", "electronic_dielectric_constant": 2.56, "static_dielectric_constant": 5.06, "mean_born_charges_e": {"Ge": 3.23, "O": -1.62, "Si": 3.34}}, "run_times": ["r²SCAN+rVV10 relaxation, perturbation theory with a field and Allen–Feldman sums in our DFT code (99 atoms): 706 s on 16 vCPUs (AMD EPYC)."]}